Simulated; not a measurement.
{"formula": "Al2SbP", "space_group": "I-42d", "property": "orbital make-up of the electronic states", "method": {"name": "r²SCAN+rVV10, with Löwdin's projections of the states", "program": "our DFT code", "known_error": "In our tests on 61 crystals, our DFT code and VASP agreed within 0.05 eV on a centre and 1 point on a share nine times in ten, but another choice of orbitals often changes a share by 10 to 60% of itself, and typically moves a centre by 0.1 eV, or by 0.3 for an early metal's d and 0.7 for a metal's p."}, "notes": ["Our DFT code projects the states on free atoms' orbitals, made orthogonal by Löwdin's method, and our own script averages over energy, so counts and shares are approximate.", "A shell's centre is the mean energy of the middle 80% of its filled states, over all its element's atoms, and its marks are the means around their 10% and 90% points. Its count includes its share of the bonds, so a formally empty shell has one too.", "Energies are from the valence-band top, and states are counted down to −17 eV. A shell may have gaps between its marks, so its centre is a mean and needn't be a level. Weight in a distant band can pull a mark far out, and the centre too.", "The shares of the highest filled and the lowest empty state are means over any states that are degenerate with them. Those within 0.3 eV can differ, since a flatter band nearby can outweigh that state.", "The rest of the states lies in shells that aren't named, such as most elements' outer s, or in no orbital, as between the atoms.", "These states are calculated without spin–orbit coupling, which would split Sb 5p.", "The remaining notes are on the crystal's structure and ground state.", "The gap in r²SCAN+rVV10 is typically 20 to 30% too narrow, by our tests."], "values": {"filled_shells": {"Al 3p": {"electrons_per_atom": 1.8, "centre_eV": null, "lower_mark_eV": null, "upper_mark_eV": -0.9}, "Sb 5s": {"electrons_per_atom": 1.4, "centre_eV": -9.07, "lower_mark_eV": -9.9, "upper_mark_eV": -5.6}, "Sb 5p": {"electrons_per_atom": 3.7, "centre_eV": -2.16, "lower_mark_eV": -5.2, "upper_mark_eV": -0.6}, "P 3p": {"electrons_per_atom": 4.0, "centre_eV": -3.13, "lower_mark_eV": -5.4, "upper_mark_eV": -1.1}}, "shares_within_0.3_eV_of_the_valence_band_top_percent": {"Sb 5p": 49, "P 3p": 30, "Al 3p": 18, "the rest": 3}, "shares_within_0.3_eV_of_the_conduction_band_bottom_percent": {"Al 3p": 58, "Sb 5s": 13, "Sb 5p": 3, "P 3p": 2, "the rest": 24}, "shares_of_the_highest_filled_state_percent": {"Sb 5p": 49, "P 3p": 32, "Al 3p": 16, "the rest": 3}, "shares_of_the_lowest_empty_state_percent": {"Al 3p": 65, "Sb 5s": 15, "the rest": 20}}, "structure": {"cell": {"a": 5.814, "c": 11.541}, "sites": [["Al", "8d", 0.2879, 0.25, 0.125], ["Sb", "4a", 0, 0, 0], ["P", "4b", 0, 0, 0.5]], "relaxed_in": "r²SCAN+rVV10", "starting_structure": "a calculated one from the Alexandria database"}, "ground_state": {"method": "r²SCAN+rVV10", "program": "our DFT code", "energy_above_hull_meV_per_atom": 36, "magnetic_order": "none"}, "notes_on_the_results": {"notes": ["Part of Al 3p lies far down, among the s bands, which pull its lower mark down to −10.4 eV, and can pull its centre too, which comes out at −4.09 eV, so neither is given as a value."]}, "run_times": {"this_property": ["Our DFT code, r²SCAN+rVV10 single point with density of states (8 atoms, 5×5×5 k-mesh, 11×11×11 k-mesh for the density of states): 12 s on 16 vCPUs (AMD EPYC)."]}}